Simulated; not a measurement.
{"formula": "InNbO4", "space_group": "C2/m", "property": "point defect", "of": {"defect": "interstitial Nb"}, "method": {"name": "HSE06 supercell at one k-point, with the atoms held where r²SCAN left them after a search in PBEsol, and corrected for its size", "program": "VASP 6.6.1, with our DFT code for the band gap and the permittivities, and pydefect 0.10.1 for the correction"}, "notes": ["Charges from +5 to −1 were calculated, in a supercell of 72 atoms whose images lie 9.9 Å apart. There, at one mean-value k-point, away from Γ, VASP relaxed 19 defect structures with PBEsol, and then, with r²SCAN, the best at each charge that the defect held. A relaxation stops, often at its first step in the second functional, once it is predicted to gain under 4 meV more in the first or 8 meV in the second, and that gain is counted. One that runs out of steps may have up to 50 meV left. The size correction (after Kumagai and Oba) uses a static permittivity of 11 to 32 by axis.", "Each charge's spin was chosen at a k-point that splits degenerate levels, and in PBEsol unless another came close there, so a higher one may be the true one. Only its likeliest places were calculated, so a lower one may have been missed. Only the nearest neighbours are listed, so longer bonds may be left out.", "In such a compound of Nb, HSE06's gap may be too wide as well as too narrow, and the levels' depths err with it.", "The remaining notes are on the crystal's structure and ground state.", "In a wide-gap oxide of Ti, V, Nb, Ta, Mo or W, the gap in r²SCAN is typically 0 to 15% below the measured edge of absorption, by our tests."], "caution": "Some of these results are doubtful; see the notes after them.", "structure": {"cell": {"a": 13.252, "b": 3.89, "c": 6.967, "beta": 107.35}, "sites": [["In", "4i", 0.1942, 0, 0.2986], ["Nb", "4i", 0.0985, 0, 0.7177], ["O", "4i", 0.0502, 0, 0.3695], ["O", "4i", 0.1312, 0, 0.9877], ["O", "4i", 0.2468, 0, 0.6472], ["O", "4i", 0.3731, 0, 0.3051]], "relaxed_in": "r²SCAN", "starting_structure": "a calculated one from the Open Quantum Materials Database"}, "values": {"host_band_gap_eV": 5.05, "stable_charges": [5, 4, 3, 2, 1, 0], "transition_levels": [{"charges": "+5/+4", "above_valence_band_eV": 2.41, "below_conduction_band_eV": 2.65}, {"charges": "+4/+3", "above_valence_band_eV": 2.74, "below_conduction_band_eV": 2.31}, {"charges": "+3/+2", "above_valence_band_eV": 3.09, "below_conduction_band_eV": 1.96}, {"charges": "+2/+1", "above_valence_band_eV": 3.51, "below_conduction_band_eV": 1.54}, {"charges": "+1/0", "above_valence_band_eV": 4.84, "below_conduction_band_eV": 0.21}]}, "ground_state": {"method": "r²SCAN", "program": "our DFT code", "energy_above_hull_meV_per_atom": 45, "magnetic_order": "none"}, "notes_on_the_results": {"notes": ["VASP then ran HSE06 on six of the defect's structures and on the perfect cell, with the atoms held. Those are the states that were stable in r²SCAN or might become so, with any other spin that lay lowest in PBEsol but that neither of the two could hold, and the hybrid hasn't tested any other charge. The valence-band top is the perfect cell's highest level, moved by r²SCAN's step from its k-point to the true top, and the gap of 5.1 eV is HSE06's by our DFT code.", "As the Fermi level rises through the gap, the defect's charge goes from +5 to +4, then +3, then +2, then +1, then 0. (+5/+4) lies 2.41 eV above the valence-band top and 2.65 eV below the conduction-band bottom. (+4/+3) lies 2.74 eV above the valence-band top and 2.31 eV below the conduction-band bottom. (+3/+2) lies 3.09 eV above the valence-band top and 1.96 eV below the conduction-band bottom. (+2/+1) lies 3.51 eV above the valence-band top and 1.54 eV below the conduction-band bottom. (+1/0) lies 4.84 eV above the valence-band top and 0.21 eV below the conduction-band bottom. No negative state was found to be stable in the gap.", "Counting from the valence-band top, the study from r²SCAN's energies, in the same gap, has (+5/+4) at 2.51 eV; (+4/+3) at 2.79 eV; (+3/+2) at 3.30 eV; (+2/+1) at 3.45 eV; (+1/0) at 4.75 eV.", "At a charge of +3, with two unpaired electrons and 84% of the atoms' spin on one Nb, it has 6 O at 2.16 to 2.29 Å. At a charge of +2, with one unpaired electron and 60% of the atoms' spin on one Nb, it has 5 O at 1.99 to 2.15 Å. At a charge of +4, with one unpaired electron and 80% of the atoms' spin on one Nb, it has 6 O at 2.08 to 2.16 Å. At a charge of +1, it has 5 O at 2.02 to 2.21 Å. At a charge of +5, it has 6 O at 2.04 to 2.09 Å, and 6 O atoms have moved 0.6 to 0.7 Å towards it.", "Where Nb has a partly filled d or f shell, its levels are less sure, since its structures and spins come from semilocal functionals, and a hybrid too can misplace such a shell. At a charge of +5 the correction for the cell's size is 3.0 eV. It takes the charge as a point, and hasn't been tested here at so high a charge, so what rests on that state is less sure than usual.", "The remaining notes are on the crystal's structure and ground state.", "The crystal lies 45 meV per atom above another structure of this formula, a measured one (COD 1524100) in space group P2/c."], "on_the_method": {"known_error": "This sort of defect wasn't checked systematically, but donors' levels deeper than 0.1 eV were 0.3 eV from measured ones on average, and anion vacancies' 0.5 eV."}}, "run_times": {"this_property": ["Our DFT code, r²SCAN single point (12 atoms, 72 k-points): 7 s on 4 vCPUs (Intel Xeon).", "Our DFT code, HSE06 single point with band energies (12 atoms, 36 k-points, bands at 5 k-points): 40 s on 16 vCPUs (Intel Xeon).", "Our DFT code, r²SCAN single point with band energies (12 atoms, 135 k-points, bands at 4 k-points): 13 s on 4 vCPUs (Intel Xeon).", "Our DFT code, r²SCAN DFPT Γ-point phonons, permittivity and Born charges with their ground state (12 atoms, 72 k-points, further k-points of its own for the field's response): 22 s on 16 vCPUs (AMD EPYC).", "pydefect, finite-size charge corrections, 29 runs: 2 to 4 s each on 4 vCPUs, summing to 73 s.", "Its runs, timed or not, include those on the perfect crystal, and the semilocal search for the defect's structures."]}}